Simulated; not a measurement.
{"formula": "Pd2AgZn5", "space_group": "I4/mmm", "property": "Bader charges", "method": {"name": "r²SCAN, with Bader's analysis of the density", "program": "our DFT code", "known_error": "In our tests on over 100 crystals, our DFT code's and VASP's mean charges of an element differed by 0.01 e in the median, and by about 0.3 e at most, in perchlorates, where our DFT code's match a calculation with all the electrons."}, "notes": ["Sites are numbered by element in the order of the structure's list, and are given only where an element's atoms differ by 0.05 e or more.", "A Bader charge is not an oxidation state: in a salt it's usually smaller, and in an alloy it also counts how the atoms share the space.", "Our own script averages the atoms' charges, and gives any maximum of the density on a bond between two like atoms of a non-metal or metalloid to those atoms.", "Electrons between the atoms, as in an electride, count as an atom's unless the density has a maximum there."], "values": {"mean_charges_e": {"Pd": -0.56, "Ag": -0.33, "Zn": 0.29}, "charges_of_unlike_sites_e": {"Zn1": 0.08, "Zn2": 0.34}, "mean_basin_volumes_Å3": {"Pd": 17.2, "Ag": 17.6, "Zn": 12.7}}, "structure": {"cell": {"a": 4.43, "c": 11.751}, "sites": [["Pd", "4e", 0, 0, 0.2549], ["Ag", "2a", 0, 0, 0], ["Zn", "2b", 0, 0, 0.5], ["Zn", "8g", 0, 0.5, 0.1298]], "relaxed_in": "r²SCAN", "starting_structure": "a calculated one from the Alexandria database"}, "ground_state": {"method": "r²SCAN", "program": "our DFT code", "energy_above_hull_meV_per_atom": 60, "magnetic_order": "none"}, "run_times": {"this_property": ["Our DFT code, r²SCAN single point with Bader charges (8 atoms, 864 k-points): 24 s on 4 vCPUs (AMD EPYC)."]}}